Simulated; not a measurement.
{"formula": "AgZnPS4", "space_group": "Pna2_1", "property": "point defect", "of": {"defect": "Al on Zn's site"}, "method": {"name": "r²SCAN supercell at one k-point, searched from several starting structures in PBEsol, corrected for its size, and set against HSE06's band edges", "program": "VASP 6.6.1, with our DFT code for the band edges and the permittivity, and pydefect 0.10.1 for the correction"}, "notes": ["Charges from +1 to −3 were calculated, in a supercell of 56 atoms whose images lie 9.8 Å apart. There, at one mean-value k-point, away from Γ, VASP relaxed 19 defect structures with PBEsol, and then, with r²SCAN, the best at each charge that the defect held. A relaxation stops, often at its first step in the second functional, once it is predicted to gain under 4 meV more in the first or 8 meV in the second, and that gain is counted. One that runs out of steps may have up to 50 meV left. The size correction (after Kumagai and Oba) uses a static permittivity of 8.4 to 8.7 by axis.", "The remaining notes are on the crystal's structure and ground state.", "r²SCAN puts Cu's and Ag's filled d levels too high, so such a compound's gap is typically 0.6 to 1.1 eV too narrow, and can close."], "caution": "Some of these results are doubtful; see the notes after them.", "values": {"host_band_gap_eV": 3.4, "stable_charges": [1, -1, -3], "further_charges_may_be_stable": true, "transition_levels": [{"charges": "+1/-1", "above_valence_band_eV": 2.45, "below_conduction_band_eV": 0.95}, {"charges": "-1/-3", "above_valence_band_eV": 3.17, "below_conduction_band_eV": 0.22}], "formation_energy_with_fermi_level_at_valence_band_top_eV": {"+1": -0.68, "0": 1.77, "-1": 4.21, "-2": 7.52, "-3": 10.55}, "formation_energy_with_fermi_level_in_mid_gap_eV": 1.01, "growth_for_these_energies": {"favours_the_defect": "most", "chemical_potentials_from_elements_at_0_K_eV": {"Al": -2.92, "Zn": -1.74}, "in_equilibrium_with": ["solid AgAlS₂ from the Materials Project", "solid AgAlP₂S₆ (structure by analogy)"]}, "capture_of_a_carrier": {"charge_before": -1, "captures": "hole", "zero_phonon_line_eV": 2.44, "relaxation_energy_eV": 0.63, "mean_phonon_energy_meV": 33, "huang_rhys_factor": 19.1, "classical_barrier_to_nonradiative_capture_eV": 1.3, "emission_peak_if_radiative_eV": 1.81, "emission_width_at_300_K_eV": 0.45}}, "structure": {"cell": {"a": 12.589, "b": 7.609, "c": 6.117}, "sites": [["Ag", "4a", 0.0731, 0.2195, 0], ["Zn", "4a", 0.1589, 0.4846, 0.4966], ["P", "4a", 0.0952, 0.7314, 0.9945], ["S", "4a", 0.0624, 0.2326, 0.4133], ["S", "4a", 0.113, 0.7482, 0.3295], ["S", "4a", 0.168, 0.9465, 0.8549], ["S", "4a", 0.1696, 0.5099, 0.881]], "relaxed_in": "r²SCAN", "starting_structure": "a measured one from the Crystallography Open Database"}, "ground_state": {"method": "r²SCAN", "program": "our DFT code", "energy_above_hull_meV_per_atom": 0, "magnetic_order": "none"}, "notes_on_the_results": {"notes": ["Aligned by the mean electrostatic potential, HSE06's valence-band top lies 0.48 eV below r²SCAN's, and its conduction-band bottom 0.27 eV above r²SCAN's, whose gap is 2.64 eV with the supercell's settings. Unless it is said below, a deep level stays put while those edges move, so its depth changes by that edge's shift.", "The level (+1/−1) takes more than one electron at once, but there the charge 0 lies 0.00 eV higher, so near that a negative U isn't shown. The level (−1/−3) takes more than one electron at once (negative U), and there the charge −2 lies 0.13 eV higher.", "At a charge of +1, it has 4 S at 2.27 to 2.30 Å, where Zn had 4 S at 2.32 to 2.36 Å. At a charge of −1, it has 4 S at 2.09 to 2.32 Å, where Zn had 4 S at 2.32 to 2.36 Å, and lies 0.3 Å off the site, and one S atom has moved 0.7 Å off its site. At a charge of −3, it has 4 S at 2.13 to 2.40 Å, where Zn had 4 S at 2.32 to 2.36 Å, and lies 0.4 Å off the site, and 3 S atoms have moved 0.7 to 0.9 Å off their sites.", "At a charge of −1 the defect can capture a hole from the valence-band top, which frees 2.44 eV. The atoms then move, by 5.0 amu^½ Å in mass-weighted distance, and give 0.63 eV to phonons, so the emission peaks at 1.81 eV. Of that relaxation, 0.09 eV is the correction for the cell's size, mostly for the ions' polarisation beyond it. The motion and its forces are only those within the cell. By the forces that set off that motion, the phonons' mean energy is 33 meV, and so the Huang–Rhys factor is 19. That makes the band 0.34 eV wide at half its height in the cold, and 0.45 eV at 300 K. The two states' parabolas cross 1.3 eV up, which is the classical barrier to capture without light. Any error in HSE06's gap passes into these energies. This capture is at the level (0/−1), 2.44 eV above the valence-band top and 0.95 eV below the conduction-band bottom. That isn't among the levels above, since the state at a charge of 0 misses being stable by 0.00 eV where it comes nearest. In that state, with one unpaired electron and 75% of the atoms' spin on one P and two S, it has 4 S at 2.16 to 2.31 Å, where Zn had 4 S at 2.32 to 2.36 Å. Stiff modes rule the phonons' mean energy, so the Huang–Rhys factor is a lower bound. In our tests in GaN, this method's emission peaks were 0.15 to 0.9 eV too low.", "That near the conduction-band bottom, and at so high a charge, (−1/−3) may not lie in the gap at all, given the error of the correction for the cell's size.", "With the Fermi level less than 0.68 eV above the valence-band top its energy is below zero, so it would form until it had pushed the Fermi level back.", "The level (−1/−3) lies inside r²SCAN's own conduction band, and would leave the gap if it moved with that edge to HSE06's. By this method, the last electron at a charge of −3 is bound hardly more deeply, if at all, than one that traps itself in the perfect crystal, which gains 0.32 eV with its self-interaction avoided. So it may belong or pass to the host, and that charge may not be stable. This Al has its usual valence at a charge of +1, so at −3 the last electrons may be trapped on the host's atoms beside it. Only the nearest neighbours are listed, so longer bonds may be left out. HSE06 often makes so wide a gap too narrow, by a few tenths of an eV or, in the widest, by over 2 eV, so levels may lie further from one edge or both than is given, and one just inside the true gap may be missed. The edges' error also passes into the formation energies of charged states, and of those with a shallow or localised carrier."], "on_the_method": {"known_error": "Twenty donors' levels were 0.15 eV from measured ones on average, but the seven deeper than 0.1 eV were 0.4 off and the worst 1.4; formation energies were 0.5 eV off for Schottky and Frenkel pairs, nearly all in halides, and a like calculation of neutral oxygen vacancies was 0.8 eV off."}}, "run_times": {"this_property": ["Our DFT code, r²SCAN single point (28 atoms, 18 k-points): 26 s on 4 vCPUs (AMD EPYC).", "Our DFT code, HSE06 single point with band energies (28 atoms, 18 k-points, bands at 5 k-points): 3.5 min on 32 vCPUs (AMD EPYC).", "Our DFT code, r²SCAN single point with band energies (28 atoms, 32 k-points, bands at 4 k-points): 37 s on 4 vCPUs (AMD EPYC).", "Our DFT code, r²SCAN DFPT Γ-point phonons, permittivity and Born charges with their ground state (28 atoms, 36 k-points, further k-points of its own for the field's response): 5.1 min on 16 vCPUs (AMD EPYC).", "pydefect, finite-size charge corrections, 21 runs: 2 to 3 s each on 4 vCPUs, summing to 45 s.", "Its runs, timed or not, include those on the perfect crystal, and any on an element, but not those behind its hull of competing phases."]}}